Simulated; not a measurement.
{"formula": "Sc2Mn5AlB2", "space_group": "P4/mbm", "property": "electric field gradients and quadrupole couplings", "method": {"name": "r²SCAN", "program": "dft", "known_error": "In our tests on 74 crystals, none a known magnet or with a U, 83 quadrupole couplings lay typically 10% from the measured ones, but small ones can be far off, and in four salts with nearly degenerate d orbitals Fe's Mössbauer splittings were mostly 1.6 to 3 times too large."}, "notes": ["The gradients are for atoms at rest. Vzz is the tensor's principal value of largest size. A coupling is the size of eQVzz/h, for the isotope's tabulated quadrupole moment Q (Stone, IAEA, INDC(NDS)-0833, 2021). A site's number counts its element's sites in the structure's order.", "The gradients are those of the magnetic state, whose order, uneven filling of the orbitals or slight distortion can give a site a gradient or an asymmetry that the structure's symmetry forbids. Where it makes a site's atoms differ, the largest is given. An NQR line leaves out the hyperfine field of that order, which would split it.", "The remaining notes are on the crystal's structure and ground state.", "r²SCAN can give a metal moments that are too large, or that the real one lacks, and can choose the wrong order."], "caution": "The crystal's structure or ground state is in some doubt; see the notes after the results.", "structure": {"cell": {"a": 9.129, "c": 3.114}, "sites": [["Sc", "4g", 0.1759, 0.6759, 0], ["Mn", "2c", 0, 0.5, 0.5], ["Mn", "8j", 0.0694, 0.2231, 0.5], ["Al", "2a", 0, 0, 0], ["B", "4g", 0.3815, 0.8815, 0]], "relaxed_in": "r²SCAN", "starting_structure": "a calculated one from the Alexandria database"}, "values": {"sites": {"Sc": {"Vzz_1e21_V_per_m2": 1.36, "asymmetry": 0.3, "isotope": "45Sc", "quadrupole_coupling_size_MHz": 7.26, "highest_NQR_line_MHz": 1.54}, "Mn1": {"Vzz_1e21_V_per_m2": -6.23, "asymmetry": 0.07, "isotope": "55Mn", "quadrupole_coupling_size_MHz": 49.7, "highest_NQR_line_MHz": 14.9}, "Mn2": {"Vzz_1e21_V_per_m2": -2.46, "asymmetry": 0.03, "isotope": "55Mn", "quadrupole_coupling_size_MHz": 19.6, "highest_NQR_line_MHz": 5.88}, "Al": {"Vzz_1e21_V_per_m2": 0.89, "asymmetry": 0.0, "Vzz_axis": "along c", "isotope": "27Al", "quadrupole_coupling_size_MHz": 3.15, "highest_NQR_line_MHz": 0.945}, "B": {"Vzz_1e21_V_per_m2": -0.46, "asymmetry": 0.12, "isotope": "11B", "quadrupole_coupling_size_MHz": 0.453, "highest_NQR_line_MHz": 0.227}}}, "ground_state": {"method": "r²SCAN", "program": "dft", "energy_above_hull_meV_per_atom": 63, "magnetic_order": "ferromagnetic", "kind_of_order_is_decided_in_this_method": false}, "notes_on_the_results": {"notes": ["By Löwdin's projections, Al's p orbital along the axis of Vzz holds 0.84 electrons, and the two across it 1.00 each on average. These counts move charge from anions to cations, so they compare only between sites with like neighbours, and to about 0.03 electron. In our tests an imbalance of under 0.2 electron followed the gradient poorly.", "At Sc, Mn1, Mn2 and B, a coarser mesh of k-points may change the gradient by up to a quarter, or by 0.04 × 10²¹ V/m² where it is small.", "The remaining notes are on the crystal's structure and ground state.", "The magnetic order is undecided, since the lowest states are too close to rank with confidence."]}, "run_times": {"this_property": ["r²SCAN single point with electric field gradients, 2 runs (20 atoms, spin-polarised): 58 s (352 k-points) and 2.3 min (700 k-points) on 16 vCPUs (Intel Xeon).", "r²SCAN single point (20 atoms, 320 k-points, spin-polarised): 78 s on 16 vCPUs (Intel Xeon).", "Together these used 73 vCPU-minutes."]}}